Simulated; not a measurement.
{"formula": "Sr6PbO8", "space_group": "Fm-3m", "property": "refractive index and optical absorption", "method": {"name": "r²SCAN by independent particles, moved to HSE06's gap, without excitons, local fields, phonons or spin–orbit coupling", "program": "dft", "known_error": "In our tests on 54 crystals with direct gaps over 1.2 eV, it missed the refractive index measured below the gap by 3% on average, while Abbe numbers were about a quarter too high, and absorption near the edge was often only half the measured."}, "notes": ["The onsets share the error of HSE06's gap. In our tests on 150 semiconductors to which it gave 1 to 4 eV, HSE06 missed the measured gap by 0.3 eV on average, and was up to about 1 eV too narrow in ionic ones.", "The remaining notes are on the crystal's structure and ground state.", "The gap in r²SCAN is typically 20 to 30% too narrow, by our tests."], "structure": {"cell": {"a": 10.207}, "sites": [["Sr", "24d", 0, 0.25, 0.25], ["Pb", "4a", 0, 0, 0], ["O", "8c", 0.25, 0.25, 0.25], ["O", "24e", 0.219, 0, 0]], "relaxed_in": "r²SCAN", "starting_structure": "a calculated one from the Alexandria database"}, "values": {"refractive_index_at_long_wavelengths": 1.87, "electronic_permittivity": 3.49, "refractive_index_at_589_nm": 1.93, "abbe_number": 19, "onset_of_direct_absorption_at_1_per_μm_eV": 3.13, "onset_above_band_gap_eV": 0.18, "onset_of_direct_absorption_at_10_per_μm_eV": 4.16, "direct_absorption_at_589_nm_per_μm": 0, "efficiency_of_an_ideal_solar_cell_0.5_μm_thick_by_direct_absorption_percent": 3.1}, "ground_state": {"method": "r²SCAN", "program": "dft", "energy_above_hull_meV_per_atom": 18, "magnetic_order": "none"}, "notes_on_the_results": {"notes": ["Every transition is moved up by 0.87 eV, which makes the least direct gap 3.06 eV, as in HSE06. The band gap in HSE06 is 2.95 eV, and without phonons nothing is absorbed between the two.", "The transition across r²SCAN's least direct gap, at Γ, is allowed: its Kane energy 2|p|²/m is 1.07 eV, as a mean over polarisations. That is summed over the 5 transitions within about 0.03 eV of the lowest.", "Up to 10 eV, the mean ε₂, smoothed by 0.1 eV, has peaks of 1.9 at 4.6 eV, 3.5 at 6.8 eV and 4.7 at 8.5 eV.", "Sunlight (AM1.5G) offers 2.2 mA/cm² above the band gap of 2.95 eV, of which a film 500 nm thick on a mirror, with no reflection at its front, absorbs 1.3 by direct transitions. With only the radiative loss of a perfect absorber with that gap, a film's efficiency would be 3.1%."]}, "run_times": {"this_property": ["HSE06 single point (15 atoms, 4×4×4 k-mesh): 10 s on 16 vCPUs (AMD EPYC).", "r²SCAN single point with independent-particle optics (15 atoms, 4×4×4 k-mesh, 145 bands, k·p interpolation between the k-points): 56 s on 4 vCPUs (Intel Xeon).", "r²SCAN single point with independent-particle optics (15 atoms, 4×4×4 k-mesh, 1 k-point for the optics, 54 empty bands): 18 s on 4 vCPUs (Intel Xeon).", "Together these used 7.6 vCPU-minutes."]}}